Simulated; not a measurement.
{"formula": "Cs2CuCl4", "space_group": "Pnma", "property": "magnetic ground state among collinear orders", "method": {"name": "r²SCAN+U+rVV10 (U = 3 eV on Cu)", "program": "dft", "known_error": "It can choose the wrong order, or give one to a crystal that really has none, and on three antiferromagnets of divalent Cu in our tests, r²SCAN with a U made the strongest coupling 1.3 to 1.9 times the measured one. Its competing phases and elements may have used one too. Put on one zero, their energies agreed within 0.13 meV per atom in nine of ten, but about one magnetic run in fifty ended in another state."}, "notes": ["The moments are spins alone, and a site's is that within a sphere whose radius is about 0.4 of its atom's shortest bond.", "A label such as Cl1 counts that element's sites, in the structure's order.", "A real form can lie above another if it is made at high pressure or temperature. DFT can also misrank two forms, as r²SCAN puts rutile above anatase, and hcp Co above bcc.", "In our tests on five chlorides and bromides, the gap in r²SCAN with a U was up to 1.5 eV too narrow."], "caution": "Some of these results are doubtful; see the notes after them.", "values": {"magnetic_order": "ferrimagnetic", "kind_of_order_is_decided_in_this_method": false, "net_moment_μB_per_formula_unit": 0.5, "magnetisation_T": 0.026, "site_moments_μB": {"Cu": [0.6, -0.6], "Cl1": [0.06, -0.06], "Cl2": [0.07, -0.07], "Cl3": [0.07, -0.07]}, "list_of_orders": [{"order": "spins opposed in half of the Cu–Cu pairs at 6.16 Å, all at 6.36 Å and all at 7.49 Å", "energy_meV_per_magnetic_atom": -0.7}, {"order": "spins opposed in half of the Cu–Cu pairs at 6.16 Å, half at 6.36 Å and all at 7.49 Å", "energy_meV_per_magnetic_atom": -0.6}, {"order": "spins opposed in half of the Cu–Cu pairs at 6.16 Å, none at 6.36 Å and all at 7.49 Å", "energy_meV_per_magnetic_atom": -0.6}, {"order": "spins opposed in none of the Cu–Cu pairs at 6.16 Å, all at 6.36 Å and none at 7.49 Å", "energy_meV_per_magnetic_atom": -0.4}, {"order": "spins opposed in all of the Cu–Cu pairs at 6.16 Å, none at 6.36 Å and none at 7.49 Å", "energy_meV_per_magnetic_atom": -0.4}, {"order": "the ground state's order (spins opposed in half of the Cu–Cu pairs at 6.16 Å, half at 6.36 Å and none at 7.49 Å)", "energy_meV_per_magnetic_atom": -0.2}, {"order": "parallel spins", "energy_meV_per_magnetic_atom": 0}]}, "measured": ["The measured magnetic order is antiferromagnetic, in an incommensurate spiral, at low temperature (quoted by Coldea et al., arXiv:cond-mat/0307025, 2003).", "A real order can be non-collinear, or repeat over a longer distance than any of the few arrangements that are calculated.", "Measured on Cs2CuCl4 (tetragonal layered, I4/mmm): saturation moment per atom 0.1557 μB (in the basal plane, 2 K, SQUID magnetization).", "Measured on Cs2CuCl4 (I4/mmm): saturation moment per atom 0.1457 μB (along c, 2 K, magnetometry)."], "structure": {"cell": {"a": 9.674, "b": 7.489, "c": 12.217}, "sites": [["Cs", "4c", 0.0078, 0.25, 0.17], ["Cs", "4c", 0.1319, 0.25, 0.6055], ["Cu", "4c", 0.2309, 0.25, 0.9189], ["Cl", "4c", 0.0029, 0.25, 0.8789], ["Cl", "4c", 0.3481, 0.25, 0.0776], ["Cl", "8d", 0.2053, 0.0165, 0.3563]], "relaxed_in": "r²SCAN+U+rVV10 (U = 3 eV on Cu)", "starting_structure": "a measured one from the Crystallography Open Database"}, "ground_state": {"method": "r²SCAN+U+rVV10", "program": "dft", "energy_above_hull_meV_per_atom": 11}, "notes_on_the_results": {"notes": ["By their coarse meshes of k-points, the list's energies can be several meV off.", "The lowest orders that were compared lie within 1 meV per magnetic atom of each other, so in this method the crystal would order only below about 10 K, if at all, unless other pairs of spins couple more strongly.", "The crystal lies 11 meV per atom above another structure of this formula, one built by analogy in space group Cmce.", "The magnetic order is undecided, since the lowest states are too close to rank with confidence. One of them has opposed spins and no net moment, and the values are for another. Spins are opposed in half of the Cu–Cu pairs at 6.16 Å and in half at 6.36 Å.", "No state is clearly lower than this one, of those found from 11 collinear starts. The list's distances and energies, per Cu, are from rougher runs with fewer k-points, on the structure relaxed from parallel spins. With the full k-points, and relaxed only where that promised a gain, this state lies 0.2 meV per Cu below parallel spins. Relaxing this order promised next to no gain, so its structure is the one to which the parallel start relaxed. The gap depends on the order: in r²SCAN+U+rVV10 and on the same k-points, another state, with opposed spins and no net moment, has a gap that is 0.13 eV wider. The list leaves out further states, from −0.2 up.", "The electrons with a U may settle in several states, and this is the lowest that a search found in this cell."]}}